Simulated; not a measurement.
{"formula": "MgIn2Se4", "space_group": "P-42m", "property": "band gap", "method": {"name": "HSE06, without phonons or spin–orbit coupling, but for the values that name the coupling", "program": "dft", "known_error": "In our tests on 150 semiconductors to which it gave 1 to 4 eV, HSE06 missed the measured gap by 0.3 eV on average, and was up to about 1 eV too narrow in ionic ones."}, "notes": ["The change that spin–orbit coupling makes to the gap is from HSE06 made self-consistent with it.", "In our tests on 16 gaps under 4 eV, HSE06 with the coupling was 0.2 eV narrower than measured on average, and it can be 1 eV narrower in an ionic crystal."], "caution": "The crystal's structure or ground state is in some doubt; see the notes after the results.", "structure": {"cell": {"a": 5.782, "c": 5.879}, "sites": [["Mg", "1a", 0, 0, 0], ["In", "2f", 0.5, 0, 0.5], ["Se", "4n", 0.2686, 0.2686, 0.2279]], "relaxed_in": "r²SCAN+rVV10", "starting_structure": "a calculated one from the Alexandria database"}, "values": {"band_gap_eV": 2.06, "gap_type": "direct", "valence_top_at": "Γ", "conduction_bottom_at": "Γ", "least_direct_gap_eV": 2.06, "band_gap_with_spin_orbit_eV": 1.93, "least_direct_gap_with_spin_orbit_eV": 1.93}, "ground_state": {"method": "r²SCAN+rVV10", "program": "dft", "energy_above_hull_meV_per_atom": 13, "band_gap_eV": 1.59, "magnetic_order": "none"}, "notes_on_the_results": {"notes": ["The remaining notes are on the crystal's structure and ground state.", "The crystal lies 13 meV per atom above another structure of this formula, one from the Materials Project in space group P-1."]}, "run_times": {"this_property": ["HSE06 single point with band energies (7 atoms, 54 k-points, bands at 3 k-points): 17 s on 16 vCPUs (Intel Xeon).", "r²SCAN+SOC single point with band energies (7 atoms, 36 k-points, with a search for the band edges over many further k-points): 7 s on 16 vCPUs (AMD EPYC).", "HSE06+SOC single point (7 atoms, 54 k-points): 76 s on 16 vCPUs (AMD EPYC).", "r²SCAN single point, 2 runs (7 atoms): 7 s (48 k-points) and 11 s (200 k-points) on 4 vCPUs (AMD EPYC).", "r²SCAN single point with band energies, 4 runs (7 atoms, 48 k-points): from 7 s (bands at 10 k-points) to 12 s (bands at 54 k-points) on 4 vCPUs (AMD EPYC), summing to 33 s.", "Together these used 30 vCPU-minutes."]}}